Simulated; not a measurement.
{"formula": "BaPr2NiO5", "space_group": "Immm", "property": "dielectric response", "method": {"name": "r²SCAN+U (U = 2.4 eV on Ni) finite displacements for the vibrations and the Born charges, by forces and Berry phases, and HSE06 perturbation theory for the electronic permittivity, at 0 K, in its magnetic order and averaged over that order's domains", "program": "our DFT code", "known_error": "In our tests of this method on magnetic insulators in which HSE06 gave a value, most of them with a U, the electronic permittivity was typically 5% from the measured one (12 crystals, whose mean errors reached 10%), and the static one typically 7% (15, many measured at room temperature, whose mean errors reached 21%), but no tested crystal had 4f in the core."}, "notes": ["Perturbation theory here doesn't take r²SCAN with spin, so the electronic permittivity is HSE06's, on the same structure.", "The indices and the reflectance, at normal incidence, hold well below the gap and above the vibrations, and the polarisability is by Clausius and Mossotti's relation. A single permittivity is a mean over directions, and the single index and the reflectance follow from the mean electronic permittivity. The principal indices are listed lowest first, and the birefringence is their spread.", "Tensors have x along a and y in the plane of a and b, and a Born tensor is that of the atom at its site's listed position, with a row for each direction of the field. An element's sites are numbered in the structure's order.", "The listed frequencies are harmonic, at Γ and transverse, with each degenerate set given once. Stability away from Γ wasn't calculated.", "The remaining notes are on the crystal's structure and ground state.", "Pr is calculated as trivalent, with its 4f electrons held in the core, so their moment and levels are left out. Its PAW file is pslibrary's, regenerated with an added f projector that was set by agreement with VASP.", "Pr's filled 4f level can really lie above the anions' bands, and narrow the gap greatly.", "In our tests on oxides of divalent Mn or Ni, the gap in r²SCAN with a U was mostly too narrow, by up to 1.8 eV.", "r²SCAN+U can choose the wrong magnetic order, or give one to a crystal that really has none."], "caution": "Some of these results are doubtful; see the notes after them.", "structure": {"cell": {"a": 3.854, "b": 5.985, "c": 11.832}, "sites": [["Ba", "2a", 0, 0, 0], ["Pr", "4j", 0.5, 0, 0.2976], ["Ni", "2c", 0.5, 0.5, 0], ["O", "2d", 0.5, 0, 0.5], ["O", "8l", 0, 0.2418, 0.3571]], "relaxed_in": "r²SCAN+U (U = 2.4 eV on Ni)", "starting_structure": "a measured one from the Crystallography Open Database"}, "values": {"static_permittivity": null, "electronic_permittivity": 4.25, "ionic_permittivity": null, "refractive_index": 2.06, "principal_refractive_indices": [2.041, 2.057, 2.088], "birefringence": 0.047, "reflectance_below_the_gap": 0.12, "electronic_polarisability_Å3_per_formula_unit": 16.9, "static_permittivity_tensor": null, "electronic_permittivity_tensor": [[4.23, 0, 0], [0, 4.16, 0], [0, 0, 4.36]], "born_charges_e": [{"site": "Ba", "mean": 2.85, "tensor": [[2.79, 0, 0], [0, 3.2, 0], [0, 0, 2.58]]}, {"site": "Pr", "mean": 3.85, "tensor": [[3.8, 0, 0], [0, 3.66, 0], [0, 0, 4.1]]}, {"site": "Ni", "mean": 1.94, "tensor": [[1.91, 0, 0], [0, 1.62, 0], [0, 0, 2.28]]}, {"site": "O1", "mean": -2.38, "tensor": [[-2.55, 0, 0], [0, -1.57, 0], [0, 0, -3.03]]}, {"site": "O2", "mean": -2.53, "tensor": [[-2.44, 0, 0], [0, -2.64, 0.4], [0, 0.47, -2.51]]}], "infrared_active_frequencies_cm-1": [16, 72, 102, 103, 153, 180, 191, 268, 301, 309, 350, 411, 549, 678], "permittivity_that_each_adds": null, "other_optical_frequencies_cm-1": [127, 175, 181, 212, 258, 287, 320, 376, 413, 477], "highest_polar_longitudinal_frequency_cm-1": 712}, "ground_state": {"method": "r²SCAN+U", "program": "our DFT code", "energy_above_hull_meV_per_atom": 0, "magnetic_order_without_4f_moments": "antiferromagnetic"}, "notes_on_the_results": {"notes": ["The static permittivity is too unsure to count as a result. A polar vibration, at 16 cm⁻¹, is too near zero to tell whether the crystal would distort, since for such a vibration a real frequency under 20 cm⁻¹ can't be told from an imaginary one. As calculated, the static permittivity would be 146 along a, 27.3 along b and 18.6 along c, with a mean of 64.0. The polar vibrations' mean frequency, weighted by what each adds and taken over inverse squares, is only roughly 18 cm⁻¹.", "The lowest optical vibration's kinetic energy is 75% Ba and 17% Pr, and the highest one's 82% O and 18% Ni.", "The structure's symmetry forbids piezoelectricity.", "For comparison, the crystal was relaxed again and calculated wholly in PBEsol, with a U of 6.2 eV on Ni. Its volume there is 2.0% smaller. Its gap on the k-mesh is then 2.40 eV. That gives a mean electronic permittivity of 4.94 and no firm static one, with the lowest vibration at 17i cm⁻¹. That relaxation, and any run in PBEsol with phonons or Berry phases, count in this record's times, but not in its values."]}, "run_times": {"this_property": ["Our DFT code, r²SCAN+U finite-difference Γ-point phonons with their ground state (18 atoms, 63 k-points, spin-polarised): 18 min on 16 vCPUs (AMD EPYC).", "Our DFT code, r²SCAN+U single point with Berry-phase polarisation, 16 runs (18 atoms, 100 k-points, spin-polarised): 15 to 33 s each on 16 vCPUs (AMD EPYC), summing to 7.5 min.", "Our DFT code, HSE06 single point (18 atoms, 3×3×3 k-mesh, spin-polarised): 3.4 min on 16 vCPUs (AMD EPYC).", "Our DFT code, HSE06 DFPT permittivity and Born charges with their ground state (18 atoms, 3×3×3 k-mesh, spin-polarised): 15 min on 32 vCPUs (AMD EPYC).", "Our DFT code, PBEsol+U single point (18 atoms, 32 k-points, spin-polarised): 20 s on 4 vCPUs (AMD EPYC).", "Our DFT code, PBEsol+U single point (18 atoms, 160 k-points, spin-polarised): 21 s on 16 vCPUs (AMD EPYC).", "Our DFT code, PBEsol+U relaxation (18 atoms, 32 k-points, spin-polarised, 5 steps): 27 s on 16 vCPUs (AMD EPYC).", "Our DFT code, PBEsol+U single point with band energies, 3 runs (18 atoms, 160 k-points, spin-polarised): from 16 s (bands at 17 k-points) to 28 s (bands at 69 k-points) on 16 vCPUs (AMD EPYC), summing to 67 s.", "Our DFT code, PBEsol+U DFPT Γ-point phonons, permittivity and Born charges with their ground state (18 atoms, 63 k-points, 192-point k-mesh for the field's response in a reduced basis, spin-polarised): 25 min on 16 vCPUs (AMD EPYC).", "Together these used 23 vCPU-hours."]}}